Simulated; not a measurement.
{"formula": "Sr2La4Mg2RuO12", "space_group": "P4/nmm", "property": "magnetic ground state among collinear orders", "method": {"name": "r²SCAN", "program": "dft", "known_error": "On oxides and halides that come out as metals without a U in our tests, it told rightly whether a magnet has a net moment or is an antiferromagnet in 25 of 44, and gave moments to 32 of 38 that have no magnetic order. Its competing phases and elements may have used any of our builds. Put on one zero, their energies agreed within 0.13 meV per atom in nine of ten, but about one magnetic run in fifty ended in another state."}, "notes": ["The moments are spins alone, and a site's is that within a sphere whose radius is about 0.4 of its atom's shortest bond. That holds only a third to three quarters of a 4d or 5d ion's spin.", "A label such as O6 counts that element's sites, in the structure's order.", "Without a U, r²SCAN can turn an insulating oxide or halide with moments into a metal.", "r²SCAN can give a metal moments that are too large, or that the real one lacks, and can choose the wrong order."], "caution": "Some of these results are doubtful; see the notes after them.", "structure": {"origin_choice": 2, "cell": {"a": 3.886, "c": 37.801}, "sites": [["Sr", "2c", 0.25, 0.25, 0.0348], ["Sr", "2c", 0.25, 0.25, 0.1321], ["La", "2c", 0.25, 0.25, 0.3715], ["La", "2c", 0.25, 0.25, 0.4625], ["La", "2c", 0.25, 0.25, 0.7035], ["La", "2c", 0.25, 0.25, 0.7948], ["Mg", "2c", 0.25, 0.25, 0.2505], ["Mg", "2c", 0.25, 0.25, 0.583], ["Ru", "2c", 0.25, 0.25, 0.916], ["O", "2c", 0.25, 0.25, 0.194], ["O", "2c", 0.25, 0.25, 0.3099], ["O", "2c", 0.25, 0.25, 0.5242], ["O", "2c", 0.25, 0.25, 0.6419], ["O", "2c", 0.25, 0.25, 0.861], ["O", "2c", 0.25, 0.25, 0.9703], ["O", "4f", 0.75, 0.25, 0.0835], ["O", "4f", 0.75, 0.25, 0.2509], ["O", "4f", 0.75, 0.25, 0.417]], "relaxed_in": "r²SCAN", "starting_structure": "a calculated one from the Materials Project"}, "values": {"magnetic_order": "ferromagnetic", "kind_of_order_is_decided_in_this_method": false, "net_moment_μB_per_formula_unit": 2.0, "magnetisation_T": 0.082, "site_moments_μB": {"Ru": 1.09, "O6": 0.03, "O5": 0.03, "O7": 0.21}, "spin_polarisation_at_fermi_level_percent": -98, "whole_band_gap_of_the_insulating_spin_eV": 0.28, "list_of_orders": [{"order": "spins opposed in none of the Ru–Ru pairs at 3.89 Å, none at 6.92 Å and all at 31.57 Å", "energy_meV_per_magnetic_atom": 0.0}, {"order": "parallel spins", "energy_meV_per_magnetic_atom": 0}, {"order": "spins opposed in none of the Ru–Ru pairs at 3.89 Å, all at 6.92 Å and none at 31.57 Å", "energy_meV_per_magnetic_atom": 0.8}, {"order": "spins opposed in none of the Ru–Ru pairs at 3.89 Å, all at 6.92 Å and all at 31.57 Å", "energy_meV_per_magnetic_atom": 0.8}, {"order": "spins opposed in all of the Ru–Ru pairs at 3.89 Å, half at 6.92 Å and half at 31.57 Å (0.7 μB on Ru)", "energy_meV_per_magnetic_atom": 122}]}, "ground_state": {"method": "r²SCAN", "program": "dft", "energy_above_hull_meV_per_atom": 42}, "notes_on_the_results": {"notes": ["By their coarse meshes of k-points, the list's energies can be several meV off.", "The polarisation is averaged over about 0.1 eV, and is negative since it favours the minority spin.", "The crystal's relaxation began in space group C2/m with 42 atoms in the primitive cell, and ended within 0.03 Å of the higher symmetry of space group P4/nmm.", "The magnetic order is undecided, since the lowest states are too close to rank with confidence. One of them has opposed spins and no net moment, and the values are for another. The pairs that O bridges at over 140° are Ru–O–Ru at 3.89 Å (179°).", "This is the lowest state found from seven collinear starts. The list's distances and energies, per Ru, are from rougher runs with fewer k-points, on the structure relaxed from parallel spins. With the two compared states relaxed and with the full k-points, the best other state lies within 0.1 meV per Ru of it. The list leaves out further states, from +48 up.", "It is a half-metal, with its gap in the majority spin.", "The ground state leaves out spin–orbit coupling, which is strong on Ru, and can change or remove the moments, and with them the order and any gap."]}}